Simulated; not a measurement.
{"formula": "LiYF4", "space_group": "I4_1/a", "property": "the elastic constants, and the bulk, shear and Young's moduli, in HSE06", "method": {"name": "small strains in HSE06, starting from the crystal as relaxed in HSE06", "program": "dft", "run_in": "HSE06", "as_run": ["The DFT code strained the relaxed crystal in HSE06. Its stresses are corrected for a coarse k-mesh by runs of r²SCAN."], "in_general": "The crystal is relaxed in HSE06, with D3 dispersion if its ground state is in HSE06+D3 or has layers, chains or molecules, and strained slightly along each independent direction, in its magnetic order. Each cell's atoms are relaxed on a coarse k-mesh, and r²SCAN's change of stress on a fine one corrects for that, except in magnetic, correlated or nearly gapless insulators. The moduli are Hill's means at 0 K. The DFT code relaxes the crystal and each strained cell's atoms, and gives the stresses. Our own scripts combine them and fit the constants."}, "notes": ["The DFT code strained the relaxed crystal in HSE06. Its stresses are corrected for a coarse k-mesh by runs of r²SCAN."], "values": {"bulk_modulus_in_HSE06_in_GPa": 85, "shear_modulus_in_HSE06_in_GPa": 36, "Young's_modulus_in_HSE06_in_GPa": 94}, "structure": {"origin_choice": 2, "cell": {"a": 5.174, "c": 10.746}, "sites": [["Li", "4a", 0, 0.25, 0.125], ["Y", "4b", 0, 0.25, 0.625], ["F", "16f", 0.1641, 0.0323, 0.7944]], "relaxed_in": "HSE06", "starting_structure": "a measured one from the Crystallography Open Database"}, "notes_on_the_results": {"notes": ["Elastic constants in GPa (atoms relaxed under strains of about 1%, x along a and y in the plane of a and b): C₁₁ = 125, C₁₂ = 53.9, C₁₃ = 61.5, C₃₃ = 165, C₄₄ = 40.9, C₆₆ = 26.3, C₁₆ = 11.5.", "A polycrystal, by Hill's mean: bulk modulus 84.5 GPa, shear modulus 35.5 GPa, Young's modulus 93.5 GPa, Poisson's ratio 0.32.", "Held at the hybrid's lattice and not its own, and with its atoms relaxed, r²SCAN gives a bulk modulus of 84.2 GPa and a shear modulus of 33.8 GPa."]}, "run_times": {"this_calculation": ["r²SCAN relaxation in a fixed cell for the elastic constants (12 atoms, 128 k-points, 3 steps): 16 s on 4 vCPUs (AMD EPYC).", "r²SCAN relaxation in a fixed cell for the elastic constants, 4 runs (12 atoms, 128 k-points): from 14 s to 30 s (both of those: 6 steps) on 16 vCPUs (AMD EPYC), summing to 91 s.", "HSE06 relaxation in a fixed cell for the elastic constants, 4 runs (12 atoms, 3×3×3 k-mesh): from 80 s (5 steps) to 1.9 min (4 steps) on 16 vCPUs, summing to 6.4 min.", "r²SCAN single point for the elastic constants, 8 runs (12 atoms): from 3 s (3×3×3 k-mesh) to 11 s (128 k-points) on 4 vCPUs (AMD EPYC), summing to 49 s.", "Together these used 2.2 vCPU-hours."]}}